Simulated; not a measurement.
{"series": "dissociative adsorption, as the site changes (reaction: NH₃(g) → NH₂* + H*; crystal: GaN; face: (10-10); cover of the other sites: none)", "what_changes": "the site", "about": "These values are gathered from the members' own records, and the series may have further members that aren't given here. A pair of members is compared in the methods that have both. The methods disagree on it if two put it in opposite orders, each by more than any stated margin, and it's otherwise too close to tell if one is within that margin. Signs are counted likewise. A percentage is null where the mean size is within the margin. Agreement between methods doesn't show that they're right.", "quantities": [{"quantity": "the barrier from the lowest earlier minimum on the surface to the saddle, in eV", "methods_and_checks": ["Plane-wave PAW DFT on slabs in the DFT code, with no zero-point terms. A learned potential proposed the structures, r²SCAN+rVV10 converged them, and any other method is a single point on those. This sort of step missed our check against measurements. Against 3 measured activation energies of hydrides' and HCl's sticking on Si(001) and Ge(001), with zero-point terms added and the lowest of our mechanisms for each, r²SCAN+rVV10 was off by 0.33 eV on average (98% of their mean size), and too low in each. On the same structures the error was 0.26 eV (77%) in HSE06-D3(BJ), 0.21 eV (62%) in rev-vdW-DF2, 0.19 eV (57%) in RPBE. An apparent activation energy of sticking is only a rough measure of the saddle's energy from the gas. RPBE has no dispersion term, so can put a state that dispersion binds, as it does a large adsorbed molecule, far too high. The methods' agreement is therefore also counted without it."], "members": [{"member": "at two bonded surface atoms (bare Ga and bare N)", "note": "Its own record lists a doubt. In its lowest product a fragment is also bonded to a further atom of the surface, and other members may have missed such a form.", "r²SCAN+rVV10": 0.85, "HSE06-D3(BJ)": 0.84, "rev-vdW-DF2": 0.83, "RPBE": 0.81, "ωB97M-V": 0.93}, {"member": "at two top atoms that face each other across a trough (bare Ga and bare N)", "r²SCAN+rVV10": 0.2, "HSE06-D3(BJ)": 0.21, "rev-vdW-DF2": 0.19, "RPBE": 0.2, "ωB97M-V": 0.29}], "agreement": {"margin": 0.03, "all methods but RPBE": {"on_each_member's_sign": {"agree": 2, "disagree": 0}, "on_each_pair's_order": {"agree": 1, "disagree": 0}}, "all methods": {"on_each_member's_sign": {"agree": 2, "disagree": 0}, "on_each_pair's_order": {"agree": 1, "disagree": 0}}, "HSE06-D3(BJ) against r²SCAN+rVV10": {"on_each_member's_sign": {"agree": 2, "disagree": 0}, "on_each_pair's_order": {"agree": 1, "disagree": 0}, "mean_difference": 0.0, "mean_absolute_difference_as_percent_of_the_mean_size": 1.9, "mean_absolute_difference_in_changes_between_members_as_percent_of_their_mean_size": 3.1}, "rev-vdW-DF2 against r²SCAN+rVV10": {"on_each_member's_sign": {"agree": 2, "disagree": 0}, "on_each_pair's_order": {"agree": 1, "disagree": 0}, "mean_difference": -0.015, "mean_absolute_difference_as_percent_of_the_mean_size": 2.9, "mean_absolute_difference_in_changes_between_members_as_percent_of_their_mean_size": 1.5}, "ωB97M-V against r²SCAN+rVV10": {"on_each_member's_sign": {"agree": 2, "disagree": 0}, "on_each_pair's_order": {"agree": 1, "disagree": 0}, "mean_difference": 0.085, "mean_absolute_difference_as_percent_of_the_mean_size": 16.2, "mean_absolute_difference_in_changes_between_members_as_percent_of_their_mean_size": 1.5}, "RPBE against r²SCAN+rVV10": {"on_each_member's_sign": {"agree": 2, "disagree": 0}, "on_each_pair's_order": {"agree": 1, "disagree": 0}, "mean_difference": -0.02, "mean_absolute_difference_as_percent_of_the_mean_size": 3.8, "mean_absolute_difference_in_changes_between_members_as_percent_of_their_mean_size": 6.2}}}, {"quantity": "the largest rise on the whole way from the reactants to the products, any desorption included, in eV", "methods_and_checks": ["Plane-wave PAW DFT on slabs in the DFT code, with no zero-point terms. A learned potential proposed the structures, r²SCAN+rVV10 converged them, and any other method is a single point on those. This sort of step missed our check against measurements. Against 3 measured activation energies of hydrides' and HCl's sticking on Si(001) and Ge(001), with zero-point terms added and the lowest of our mechanisms for each, r²SCAN+rVV10 was off by 0.33 eV on average (98% of their mean size), and too low in each. On the same structures the error was 0.26 eV (77%) in HSE06-D3(BJ), 0.21 eV (62%) in rev-vdW-DF2, 0.19 eV (57%) in RPBE. An apparent activation energy of sticking is only a rough measure of the saddle's energy from the gas. RPBE has no dispersion term, so can put a state that dispersion binds, as it does a large adsorbed molecule, far too high. The methods' agreement is therefore also counted without it."], "members": [{"member": "at two bonded surface atoms (bare Ga and bare N)", "note": "Its own record lists a doubt. In its lowest product a fragment is also bonded to a further atom of the surface, and other members may have missed such a form.", "r²SCAN+rVV10": 0.85, "HSE06-D3(BJ)": 0.84, "rev-vdW-DF2": 0.83, "RPBE": 0.81, "ωB97M-V": 0.93}, {"member": "at two top atoms that face each other across a trough (bare Ga and bare N)", "r²SCAN+rVV10": 0.2, "HSE06-D3(BJ)": 0.21, "rev-vdW-DF2": 0.19, "RPBE": 0.2, "ωB97M-V": 0.29}], "agreement": {"margin": 0.03, "all methods but RPBE": {"on_each_member's_sign": {"agree": 2, "disagree": 0}, "on_each_pair's_order": {"agree": 1, "disagree": 0}}, "all methods": {"on_each_member's_sign": {"agree": 2, "disagree": 0}, "on_each_pair's_order": {"agree": 1, "disagree": 0}}, "HSE06-D3(BJ) against r²SCAN+rVV10": {"on_each_member's_sign": {"agree": 2, "disagree": 0}, "on_each_pair's_order": {"agree": 1, "disagree": 0}, "mean_difference": 0.0, "mean_absolute_difference_as_percent_of_the_mean_size": 1.9, "mean_absolute_difference_in_changes_between_members_as_percent_of_their_mean_size": 3.1}, "rev-vdW-DF2 against r²SCAN+rVV10": {"on_each_member's_sign": {"agree": 2, "disagree": 0}, "on_each_pair's_order": {"agree": 1, "disagree": 0}, "mean_difference": -0.015, "mean_absolute_difference_as_percent_of_the_mean_size": 2.9, "mean_absolute_difference_in_changes_between_members_as_percent_of_their_mean_size": 1.5}, "ωB97M-V against r²SCAN+rVV10": {"on_each_member's_sign": {"agree": 2, "disagree": 0}, "on_each_pair's_order": {"agree": 1, "disagree": 0}, "mean_difference": 0.085, "mean_absolute_difference_as_percent_of_the_mean_size": 16.2, "mean_absolute_difference_in_changes_between_members_as_percent_of_their_mean_size": 1.5}, "RPBE against r²SCAN+rVV10": {"on_each_member's_sign": {"agree": 2, "disagree": 0}, "on_each_pair's_order": {"agree": 1, "disagree": 0}, "mean_difference": -0.02, "mean_absolute_difference_as_percent_of_the_mean_size": 3.8, "mean_absolute_difference_in_changes_between_members_as_percent_of_their_mean_size": 6.2}}}, {"quantity": "the saddle's energy from the gas, in eV", "methods_and_checks": ["Plane-wave PAW DFT on slabs in the DFT code, with no zero-point terms. A learned potential proposed the structures, r²SCAN+rVV10 converged them, and any other method is a single point on those. This sort of step missed our check against measurements. Against 3 measured activation energies of hydrides' and HCl's sticking on Si(001) and Ge(001), with zero-point terms added and the lowest of our mechanisms for each, r²SCAN+rVV10 was off by 0.33 eV on average (98% of their mean size), and too low in each. On the same structures the error was 0.26 eV (77%) in HSE06-D3(BJ), 0.21 eV (62%) in rev-vdW-DF2, 0.19 eV (57%) in RPBE. An apparent activation energy of sticking is only a rough measure of the saddle's energy from the gas. RPBE has no dispersion term, so can put a state that dispersion binds, as it does a large adsorbed molecule, far too high. The methods' agreement is therefore also counted without it."], "members": [{"member": "at two bonded surface atoms (bare Ga and bare N)", "note": "Its own record lists a doubt. In its lowest product a fragment is also bonded to a further atom of the surface, and other members may have missed such a form.", "r²SCAN+rVV10": -0.81, "HSE06-D3(BJ)": -0.8, "rev-vdW-DF2": -0.68, "RPBE": -0.24, "ωB97M-V": -0.69}, {"member": "at two top atoms that face each other across a trough (bare Ga and bare N)", "r²SCAN+rVV10": -1.46, "HSE06-D3(BJ)": -1.43, "rev-vdW-DF2": -1.33, "RPBE": -0.84, "ωB97M-V": -1.33}], "agreement": {"margin": 0.03, "all methods but RPBE": {"on_each_member's_sign": {"agree": 2, "disagree": 0}, "on_each_pair's_order": {"agree": 1, "disagree": 0}}, "all methods": {"on_each_member's_sign": {"agree": 2, "disagree": 0}, "on_each_pair's_order": {"agree": 1, "disagree": 0}}, "HSE06-D3(BJ) against r²SCAN+rVV10": {"on_each_member's_sign": {"agree": 2, "disagree": 0}, "on_each_pair's_order": {"agree": 1, "disagree": 0}, "mean_difference": 0.02, "mean_absolute_difference_as_percent_of_the_mean_size": 1.8, "mean_absolute_difference_in_changes_between_members_as_percent_of_their_mean_size": 3.1}, "rev-vdW-DF2 against r²SCAN+rVV10": {"on_each_member's_sign": {"agree": 2, "disagree": 0}, "on_each_pair's_order": {"agree": 1, "disagree": 0}, "mean_difference": 0.13, "mean_absolute_difference_as_percent_of_the_mean_size": 11.5, "mean_absolute_difference_in_changes_between_members_as_percent_of_their_mean_size": 0.0}, "ωB97M-V against r²SCAN+rVV10": {"on_each_member's_sign": {"agree": 2, "disagree": 0}, "on_each_pair's_order": {"agree": 1, "disagree": 0}, "mean_difference": 0.125, "mean_absolute_difference_as_percent_of_the_mean_size": 11.0, "mean_absolute_difference_in_changes_between_members_as_percent_of_their_mean_size": 1.5}, "RPBE against r²SCAN+rVV10": {"on_each_member's_sign": {"agree": 2, "disagree": 0}, "on_each_pair's_order": {"agree": 1, "disagree": 0}, "mean_difference": 0.595, "mean_absolute_difference_as_percent_of_the_mean_size": 52.4, "mean_absolute_difference_in_changes_between_members_as_percent_of_their_mean_size": 7.7}}}, {"quantity": "the adsorption energy, in eV", "methods_and_checks": ["Plane-wave PAW DFT on slabs in the DFT code, with no zero-point terms. A learned potential proposed the structures, r²SCAN+rVV10 converged them, and any other method is a single point on those. This sort of step missed our check against measurements. Against 3 measured activation energies of hydrides' and HCl's sticking on Si(001) and Ge(001), with zero-point terms added and the lowest of our mechanisms for each, r²SCAN+rVV10 was off by 0.33 eV on average (98% of their mean size), and too low in each. On the same structures the error was 0.26 eV (77%) in HSE06-D3(BJ), 0.21 eV (62%) in rev-vdW-DF2, 0.19 eV (57%) in RPBE. An apparent activation energy of sticking is only a rough measure of the saddle's energy from the gas. RPBE has no dispersion term, so can put a state that dispersion binds, as it does a large adsorbed molecule, far too high. The methods' agreement is therefore also counted without it."], "members": [{"member": "at two bonded surface atoms (bare Ga and bare N)", "note": "Its own record lists a doubt. In its lowest product a fragment is also bonded to a further atom of the surface, and other members may have missed such a form.", "r²SCAN+rVV10": -1.67, "HSE06-D3(BJ)": -1.64, "rev-vdW-DF2": -1.51, "RPBE": -1.04, "ωB97M-V": -1.62}, {"member": "at two top atoms that face each other across a trough (bare Ga and bare N)", "r²SCAN+rVV10": -1.67, "HSE06-D3(BJ)": -1.64, "rev-vdW-DF2": -1.51, "RPBE": -1.04, "ωB97M-V": -1.62}], "agreement": {"margin": 0.03, "all methods but RPBE": {"on_each_member's_sign": {"agree": 2, "disagree": 0}, "on_each_pair's_order": {"agree": 0, "disagree": 0, "too_close_to_tell": 1}}, "all methods": {"on_each_member's_sign": {"agree": 2, "disagree": 0}, "on_each_pair's_order": {"agree": 0, "disagree": 0, "too_close_to_tell": 1}}, "HSE06-D3(BJ) against r²SCAN+rVV10": {"on_each_member's_sign": {"agree": 2, "disagree": 0}, "on_each_pair's_order": {"agree": 0, "disagree": 0, "too_close_to_tell": 1}, "mean_difference": 0.03, "mean_absolute_difference_as_percent_of_the_mean_size": 1.8, "mean_absolute_difference_in_changes_between_members_as_percent_of_their_mean_size": null}, "rev-vdW-DF2 against r²SCAN+rVV10": {"on_each_member's_sign": {"agree": 2, "disagree": 0}, "on_each_pair's_order": {"agree": 0, "disagree": 0, "too_close_to_tell": 1}, "mean_difference": 0.16, "mean_absolute_difference_as_percent_of_the_mean_size": 9.6, "mean_absolute_difference_in_changes_between_members_as_percent_of_their_mean_size": null}, "ωB97M-V against r²SCAN+rVV10": {"on_each_member's_sign": {"agree": 2, "disagree": 0}, "on_each_pair's_order": {"agree": 0, "disagree": 0, "too_close_to_tell": 1}, "mean_difference": 0.05, "mean_absolute_difference_as_percent_of_the_mean_size": 3.0, "mean_absolute_difference_in_changes_between_members_as_percent_of_their_mean_size": null}, "RPBE against r²SCAN+rVV10": {"on_each_member's_sign": {"agree": 2, "disagree": 0}, "on_each_pair's_order": {"agree": 0, "disagree": 0, "too_close_to_tell": 1}, "mean_difference": 0.63, "mean_absolute_difference_as_percent_of_the_mean_size": 37.7, "mean_absolute_difference_in_changes_between_members_as_percent_of_their_mean_size": null}}}, {"quantity": "the reaction energy, in eV", "methods_and_checks": ["Plane-wave PAW DFT on slabs in the DFT code, with no zero-point terms. A learned potential proposed the structures, r²SCAN+rVV10 converged them, and any other method is a single point on those. This sort of step missed our check against measurements. Against 3 measured activation energies of hydrides' and HCl's sticking on Si(001) and Ge(001), with zero-point terms added and the lowest of our mechanisms for each, r²SCAN+rVV10 was off by 0.33 eV on average (98% of their mean size), and too low in each. On the same structures the error was 0.26 eV (77%) in HSE06-D3(BJ), 0.21 eV (62%) in rev-vdW-DF2, 0.19 eV (57%) in RPBE. An apparent activation energy of sticking is only a rough measure of the saddle's energy from the gas. RPBE has no dispersion term, so can put a state that dispersion binds, as it does a large adsorbed molecule, far too high. The methods' agreement is therefore also counted without it."], "members": [{"member": "at two bonded surface atoms (bare Ga and bare N)", "note": "Its own record lists a doubt. In its lowest product a fragment is also bonded to a further atom of the surface, and other members may have missed such a form.", "r²SCAN+rVV10": -2.19, "HSE06-D3(BJ)": -2.16, "rev-vdW-DF2": -2.03, "RPBE": -1.57, "ωB97M-V": -2.2}, {"member": "at two top atoms that face each other across a trough (bare Ga and bare N)", "r²SCAN+rVV10": -1.69, "HSE06-D3(BJ)": -1.71, "rev-vdW-DF2": -1.52, "RPBE": -1.09, "ωB97M-V": -1.71}], "agreement": {"margin": 0.03, "all methods but RPBE": {"on_each_member's_sign": {"agree": 2, "disagree": 0}, "on_each_pair's_order": {"agree": 1, "disagree": 0}}, "all methods": {"on_each_member's_sign": {"agree": 2, "disagree": 0}, "on_each_pair's_order": {"agree": 1, "disagree": 0}}, "HSE06-D3(BJ) against r²SCAN+rVV10": {"on_each_member's_sign": {"agree": 2, "disagree": 0}, "on_each_pair's_order": {"agree": 1, "disagree": 0}, "mean_difference": 0.005, "mean_absolute_difference_as_percent_of_the_mean_size": 1.3, "mean_absolute_difference_in_changes_between_members_as_percent_of_their_mean_size": 10.0}, "rev-vdW-DF2 against r²SCAN+rVV10": {"on_each_member's_sign": {"agree": 2, "disagree": 0}, "on_each_pair's_order": {"agree": 1, "disagree": 0}, "mean_difference": 0.165, "mean_absolute_difference_as_percent_of_the_mean_size": 8.5, "mean_absolute_difference_in_changes_between_members_as_percent_of_their_mean_size": 2.0}, "ωB97M-V against r²SCAN+rVV10": {"on_each_member's_sign": {"agree": 2, "disagree": 0}, "on_each_pair's_order": {"agree": 1, "disagree": 0}, "mean_difference": -0.015, "mean_absolute_difference_as_percent_of_the_mean_size": 0.8, "mean_absolute_difference_in_changes_between_members_as_percent_of_their_mean_size": 2.0}, "RPBE against r²SCAN+rVV10": {"on_each_member's_sign": {"agree": 2, "disagree": 0}, "on_each_pair's_order": {"agree": 1, "disagree": 0}, "mean_difference": 0.61, "mean_absolute_difference_as_percent_of_the_mean_size": 31.4, "mean_absolute_difference_in_changes_between_members_as_percent_of_their_mean_size": 4.0}}}]}